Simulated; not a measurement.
{"property": "capture of carriers at a defect's level", "host": "α-quartz SiO₂", "formula": "SiO2", "space_group": "P3_221", "defect": "Hf on a site of Si next to an interstitial O", "symbol": "Hf_Si–O_i", "level": "(+2/+1)", "series": ["Capture at the levels of Hf_Si–O_i in α-quartz SiO₂", "Capture at the (+2/+1) level of Hf_Si in α-quartz SiO₂, alone and with a neighbouring defect", "Capture at the (+2/+1) level of O_i in α-quartz SiO₂, alone and with a neighbouring defect"], "method": "Every value is calculated by DFT, and not measured, in our plane-wave PAW DFT code. Each is under its method's name: the screened hybrid HSE06; DD-r²SCAN, which is r²SCAN with a share of 1/ε∞ = 0.417 of unscreened exact exchange; the middle-range hybrid HISS; or plain r²SCAN, whose gap is too narrow. The cell has 144 sites, on r²SCAN's lattice, with one mean-value k-point and smooth cutoffs centred on 510 eV (HSE06 and HISS) and 540 eV (DD-r²SCAN and r²SCAN). Each charge's start came from a search of many sites, shapes and spins in r²SCAN and HSE06, on an earlier build. HSE06 relaxed those starts. To find two states that a downhill path joins, one charge's structure is then given the other charge and relaxed. Each method relaxed both states at those spins, and followed each along the line through the minima, with closed shells kept unpolarised. Lower electronic states were searched for at both minima's structures, and not at the other points. The points take a looser SCF tolerance than the default, which moved a test's energy by under 0.2 meV. Where the carrier leaves its orbital on the defect, the difference of the two curves is extended as a straight line. Levels have Kumagai and Oba's correction (Phys. Rev. B 89, 195205), and count from that method's own band edges. The ions beyond the cell are added, as a second vibration that a point charge displaces, to the relaxation energies, Huang–Rhys factors, light, barriers and cross-sections. Cross-sections follow Alkauskas, Yan and Van de Walle (Phys. Rev. B 90, 075202), on each method's anharmonic curves. All take HSE06's electron–phonon coupling with the bands within 26 meV of the edge, uncorrected for the cell's charge, and a point charge's Sommerfeld factor at HSE06's harmonic mean mass. That analysis is by our own code. There is no spin–orbit coupling, dispersion term, vibrational entropy or narrowing of the gap by vibrations.", "lab_check": {"result": "This kind missed most of the marks that were set before it was compared with measurements. Only its levels passed. The figures are HSE06's, mostly for Si, Ge and GaN, and no gate oxide or silicon nitride was checked.", "levels": "Passed in HSE06 and DD-r²SCAN, and missed in the other two. 55 of 57 were found, and missed by 0.13 eV on average (10% of the gap), and by up to 0.67. DD-r²SCAN's missed by 0.13, HISS's by 0.18 and r²SCAN's by 0.28. Differences within a host missed by 0.14 eV, which is 90% of their mean size, though those over 0.2 eV had the right sign in 93% of pairs. The only three in oxides (Ga₂O₃ and ZnO) were all about 0.4 eV too shallow (34 to 71% of their depth). HSE06's gaps of GaN and AlN are 8% too narrow, and the other hybrids' 5 to 16% too wide. Oxides' gaps may be further off.", "relaxation_energies": "Missed. 20 were too large by 0.17 eV on average (53% of the measured mean), as an offset and not a factor, and the other hybrids' were larger still. In GaN about 0.07 eV of that comes from how the measured ones are defined. Changes within a host were good to 28%, and those over 0.1 eV had the right sign in 96% of pairs. Ten phonon energies were 37% too low, largely as they leave out the ions beyond the cell.", "light": "Missed. All 16 energies were too low, by 0.45 eV on average (17%; DD-r²SCAN's missed by 12% and HISS's by 11%) and by up to 1.3 in ZnO, though changes over 0.2 eV within a host all had the right sign. Ten widths in GaN were within 11% on average, but their order was unreliable.", "cross_sections": "Missed badly. 30 of 44 got a value. The 16 that release under three times their relaxation energy were off by a median factor of 10, and by up to 10⁵. The other 14 were off by a median factor of about 6,000, and by up to 10¹⁰ or more, nearly all too low, as were all 7 at attractive centres.", "barriers": "Missed. The cross-sections' own had a value for only 11, which missed by 0.02 eV on average, or as much as their size. Of the 16 classical barriers on the curves, 8 were under 0.1 eV, and the rest were 0.12 to 2.3 eV. So a high barrier or a small cross-section here doesn't show that the real capture is slow."}, "known_error": "A random sample, of 69 levels of 25 defects, was repeated in HSE06 in a cell about twice as large, at one k-point. In gaps over 2 eV the levels moved by 0.3% of the gap on average, the relaxation energies by 1.5% of their mean and the barriers by 5% of theirs. In narrower gaps those were 1.3%, 7% and 27%, the last mostly in a few cases. Cross-sections typically moved under twofold, but at worst by over 10⁵ (in Ge). By the later, fuller set of those repeats, about one in nine distances between the minima, and one in seven Huang–Rhys factors, moved by 10% or more. Searching 26 crossings in all coordinates changed their barriers by about 20% of their mean, and lowered 5 by over 0.1 eV. In a small cell, VASP's HSE06 repeated 172 sums of the two relaxation energies to 0.3% of their mean in the wider gaps, and to 0.5% in the narrower. In one more it ended in another electronic state, and was 55% higher. A barrier that rests on an extended curve is rough. Searching 61 defects again, with three times the random moves, found a lower state at 7 of their 183 stable charges (4%).", "definitions": "Q is the mass-weighted distance along the straight line from the higher charge's minimum (x = 0) to the lower's (x = 1). A charge's relaxation energy is its energy at the other's structure above its own minimum. Its phonon energy is from the cell's curvature along Q about that minimum, and its Huang–Rhys factor counts the phonons in its relaxation. A barrier on the curves is the least classical energy at which the two states meet, with the carrier at its band's edge. Tunnelling or a crossing off the line can make a real activation energy far lower, and a repulsive centre's field adds to it. Marcus's is (released − λ)²/4λ, for the mean relaxation energy λ, where the two are within twofold. A capture is inverted if it releases more than the final charge's relaxation energy. Light's energies are vertical ones, between the level and that band's edge. They're given where they lie in the gap and both charges keep the carrier on the defect, and don't show that it glows. A width is at half height, for a Gaussian. It takes one vibration along the line for all those in the cell, and so is narrower than they would give wherever soft and stiff ones both take part. A cross-section is for direct capture by many phonons alone, into one final structure, and is the coefficient over √(3kT/m), with the density-of-states mass. It leaves out capture through excited or hydrogen-like states, other vibrations, Auger capture and light, so a real one can be far larger. The carrier is taken to be in its band, though many oxides trap holes by themselves. A host's atom between the sites, with an empty site beside it, has sometimes just swung aside by about 1 Å, with its bonds whole. A small v is a vacancy.", "notes_with_values_in_HSE06_unless_they_name_another_method": ["Some of these results are doubtful; see the notes after them."], "band_gap_eV": {"HSE06": 7.82, "DD-r²SCAN": 10.58, "HISS": 8.97, "r²SCAN": 6.61}, "level_above_valence_band_eV": {"HSE06": 1.17, "DD-r²SCAN": 2.79, "HISS": 1.74, "r²SCAN": 0.39}, "distance_between_the_minima_u½Å": {"HSE06": 2.97, "DD-r²SCAN": 3.13, "HISS": 2.98, "r²SCAN": 3.24}, "longest_move_of_an_atom_Å": {"HSE06": 0.25, "DD-r²SCAN": 0.26, "HISS": 0.26, "r²SCAN": 0.33}, "part_of_each_relaxation_energy_from_ions_beyond_the_cell_eV": 0.33, "states": [{"charge": 2, "net_spin_μB": 2, "structure_in_HSE06": "One Hf lies between the sites, with 6 O at 1.89 to 2.64 Å. One O lies between the sites, with 1 O at 1.20 Å. A 4-fold site of Si is empty, 1.64 Å from the Hf and 1.83 Å from the O. Those two atoms are 3.44 Å apart.", "relaxation_is_a_rough_one_from_an_extended_curve_in": "r²SCAN", "relaxation_energy_eV": {"HSE06": 1.53, "DD-r²SCAN": 1.76, "HISS": 1.71, "r²SCAN": 1.31}, "phonon_energy_meV": {"HSE06": 34, "DD-r²SCAN": 34, "HISS": 36, "r²SCAN": 27}, "Huang_Rhys_factor": {"HSE06": 38.0, "DD-r²SCAN": 44.0, "HISS": 41.0, "r²SCAN": 39.0}}, {"charge": 1, "net_spin_μB": 1, "structure_in_HSE06": "One Hf lies between the sites, with 6 O at 1.88 to 2.81 Å. One O lies between the sites, with 1 O at 1.32 Å. A 4-fold site of Si is empty, 1.56 Å from the Hf and 1.86 Å from the O. Those two atoms are 3.39 Å apart.", "relaxation_energy_eV": {"HSE06": 1.8, "DD-r²SCAN": 1.97, "HISS": 1.94, "r²SCAN": 1.58}, "phonon_energy_meV": {"HSE06": 39, "DD-r²SCAN": 39, "HISS": 40, "r²SCAN": 32}, "Huang_Rhys_factor": {"HSE06": 41.0, "DD-r²SCAN": 45.0, "HISS": 42.0, "r²SCAN": 41.0}}], "electron_capture": {"reaction": "Hf_Si–O_i(+2) + e⁻ → Hf_Si–O_i(+1)", "centre": "attractive", "energy_released_eV": {"HSE06": 6.65, "DD-r²SCAN": 7.79, "HISS": 7.24, "r²SCAN": 6.22}, "barrier_rests_on_an_extended_curve_in": "HSE06, DD-r²SCAN, HISS and r²SCAN", "barrier_on_the_curves_eV": {"HSE06": "over 2.5", "DD-r²SCAN": "over 2.5", "HISS": "over 2.5", "r²SCAN": "over 2.5"}, "Marcus's_barrier_eV": {"HSE06": "over 2.5", "DD-r²SCAN": "over 2.5", "HISS": "over 2.5", "r²SCAN": "over 2.5"}, "emitted_light_eV": {"HSE06": 4.85, "DD-r²SCAN": 5.82, "HISS": 5.3, "r²SCAN": 4.64}, "its_width_at_0_K_eV": {"HSE06": 0.74, "DD-r²SCAN": 0.76, "HISS": 0.76, "r²SCAN": 0.68}, "absorbed_light_that_frees_the_carrier_eV": {"DD-r²SCAN": 9.55, "HISS": 8.94}, "doubts_on_the_cross_section": "In HSE06 the capture releases over three times its relaxation energy, where one vibration gives far too little, and other routes usually take over. An attractive centre often captures much faster through its hydrogen-like states.", "direct_multiphonon_cross_section_at_300_K_cm²": {"HSE06": "under 1e-24", "DD-r²SCAN": "under 1e-24", "HISS": "under 1e-24", "r²SCAN": "under 1e-24"}, "in_HSE06": {"coupling_eV_per_u½Å": 0.023, "coupling_taken_at": "Hf_Si–O_i(+1)", "Sommerfeld_factor_at_300_K": 51.0}}, "hole_capture": {"reaction": "Hf_Si–O_i(+1) + h⁺ → Hf_Si–O_i(+2)", "centre": "repulsive", "energy_released_eV": {"HSE06": 1.17, "DD-r²SCAN": 2.79, "HISS": 1.74, "r²SCAN": 0.39}, "barrier_rests_on_an_extended_curve_in": "r²SCAN", "barrier_on_the_curves_eV": {"HSE06": 0.03, "HISS": 0.0}, "Marcus's_barrier_eV": {"HSE06": 0.04, "DD-r²SCAN": 0.12, "HISS": 0.0, "r²SCAN": 0.19}, "emitted_light_eV": {"DD-r²SCAN": 1.03}, "its_width_at_0_K_eV": {"DD-r²SCAN": 0.7}, "absorbed_light_that_frees_the_carrier_eV": {"HSE06": 2.98, "DD-r²SCAN": 4.76, "HISS": 3.67, "r²SCAN": 1.97}, "doubts_on_the_cross_section": "A point charge overstates the repulsion of so heavy or weakly screened a carrier.", "direct_multiphonon_cross_section_at_300_K_cm²": {"HSE06": "under 1e-24", "DD-r²SCAN": "under 1e-24", "HISS": "under 1e-24", "r²SCAN": "under 1e-24"}, "in_HSE06": {"coupling_eV_per_u½Å": 0.0054, "coupling_taken_at": "Hf_Si–O_i(+2)", "Sommerfeld_factor_at_300_K": 4.2e-10}}, "agreement_between_methods": {"the_level_lies": {"in the gap's lower half": "HSE06, DD-r²SCAN, HISS and r²SCAN"}, "the_lower_barrier_on_the_curves_is": {"the hole's": "HSE06, DD-r²SCAN, HISS and r²SCAN"}, "the_electron's_capture_is": {"inverted": "HSE06, DD-r²SCAN, HISS and r²SCAN"}, "the_hole's_capture_is": {"not inverted": "HSE06 and r²SCAN", "inverted": "DD-r²SCAN and HISS"}, "range_of_λ_among_the_hybrids_as_percent_of_its_mean": 11}, "atoms_in_HSE06": {"orbital_that_takes_the_carrier": "By Löwdin's projections at x = 0.5 and one k-point, which can make like atoms differ, it has 66% on O1 (mostly p) and 24% on O2 (mostly p), and 0% on the half of the atoms that is furthest from the defect.", "bonds_and_near_distances_that_change_most_Å_from_+2_to_+1": ["Si1–O2 1.916 → 1.685", "O7–Hf1 2.640 → 2.807", "O2–O1 1.198 → 1.322", "O9–Si1 1.557 → 1.601", "O6–Hf1 2.365 → 2.407", "O8–Si2 1.647 → 1.613"], "columns": "atom | place at x = 0, in Å from the defect's middle | move to x = 1, in Å | moments at x = 0 and 1, in μB | Bader charges likewise", "nearest_atoms": ["Hf1 | 0.56 -1.37 -0.80 | -0.06 0.06 0.03 | 0.00 0.00 | 2.74 2.74", "O1 | -0.71 1.44 0.71 | 0.00 -0.03 0.13 | 1.12 0.69 | 0.21 -0.15", "O2 | 0.17 1.16 1.48 | 0.10 -0.17 0.15 | 0.72 0.26 | -0.26 -0.72", "O3 | -0.81 -0.12 -1.34 | 0.01 0.05 -0.08 | 0.03 0.01 | -1.47 -1.47", "O4 | 1.88 0.00 -0.39 | 0.06 -0.07 -0.03 | 0.00 0.00 | -1.48 -1.48", "O5 | -0.22 -1.77 0.88 | -0.09 -0.03 -0.02 | 0.00 0.00 | -1.47 -1.46", "O6 | 1.38 -3.59 -0.98 | 0.00 0.03 0.03 | 0.00 0.00 | -1.66 -1.66", "O7 | 2.50 -1.04 -2.56 | 0.06 0.04 -0.09 | 0.00 0.00 | -1.67 -1.68", "Si1 | 1.39 2.49 2.12 | -0.15 -0.19 -0.08 | 0.04 0.02 | 3.32 3.33", "O8 | 0.31 3.48 2.69 | -0.03 -0.05 -0.03 | 0.01 0.00 | -1.66 -1.67", "O9 | 2.17 1.61 3.13 | 0.05 0.07 -0.01 | 0.01 0.00 | -1.66 -1.66", "Si2 | 0.15 4.65 3.83 | 0.01 -0.08 -0.05 | 0.00 0.00 | 3.35 3.35"]}, "curves_in_HSE06": {"columns": "x | Q in u½Å | the cell's energy in eV above its own minimum, of Hf_Si–O_i(+2) | of Hf_Si–O_i(+1). Brackets mark a point that the curve leaves out, as one charge's electrons are changing their state there or before it, and a dash one that wasn't obtained.", "points": ["-1.42 | -4.22 | 2.607 | (7.245)", "-1.05 | -3.13 | 1.408 | 5.852", "-0.70 | -2.07 | 0.606 | 4.070", "-0.34 | -1.01 | 0.142 | 2.586", "0.00 | 0.00 | 0.000 | 1.470", "0.25 | 0.74 | 0.076 | 0.841", "0.50 | 1.48 | 0.302 | 0.380", "0.75 | 2.23 | 0.678 | 0.097", "1.00 | 2.97 | 1.196 | 0.000", "1.30 | 3.87 | (1.913) | 0.146", "1.61 | 4.78 | (2.613) | 0.604", "1.92 | 5.71 | – | 1.399", "2.26 | 6.71 | – | 2.587"]}, "host_crystal": {"primitive_cell_Å": ["4.9192 0.0000 0.0000", "-2.4596 4.2602 0.0000", "0.0000 0.0000 5.4160"], "supercell_matrix": [[-2, 1, 0], [-2, -3, 0], [2, 1, 2]], "nearest_image_Å": 13, "means_over_directions_in_r²SCAN": {"optical_permittivity": 2.4, "static_permittivity": 4.5, "mean_longitudinal_optical_phonon_meV": 124}, "masses_of_one_band_and_valley_in_HSE06": {"electron": {"density_of_states": 0.49, "harmonic_mean": 0.49}, "hole": {"density_of_states": 4.2, "harmonic_mean": 3.0}}}, "notes_on_the_results": {"notes_with_values_in_HSE06_unless_they_name_another_method": ["In Hf_Si–O_i(+2), Hf has left its site.", "In Hf_Si–O_i(+1), Hf has left its site.", "A level that involves a strongly relaxed state can depend on the cell. "]}, "run_times": ["HSE06 relaxation and search for lower electronic states in our DFT code, 3 runs (145 atoms): 21 to 43 s each on one H100.", "HSE06 in our DFT code: both charges' relaxations, the points of both curves, and the searches for lower electronic states (145 atoms): 155 s on one H100.", "HSE06 relaxation of the perfect supercell, and band edges in the primitive cell, in our DFT code (144 atoms): 15 s on one H200.", "HSE06 electron–phonon couplings with the band edges in our DFT code (145 atoms): 145 s on one H100.", "DD-r²SCAN in our DFT code: both charges' relaxations, the points of both curves, and the searches for lower electronic states (145 atoms): 266 s on one H100.", "DD-r²SCAN relaxation of the perfect supercell, and band edges in the primitive cell, in our DFT code (144 atoms): 14 s on one H200.", "HISS in our DFT code: both charges' relaxations, the points of both curves, and the searches for lower electronic states (145 atoms): 266 s on one H100.", "HISS relaxation of the perfect supercell, and band edges in the primitive cell, in our DFT code (144 atoms): 24 s on one H200.", "r²SCAN in our DFT code: both charges' relaxations, the points of both curves, and the searches for lower electronic states (145 atoms): 877 s on 32 vCPUs (AMD EPYC 9755).", "r²SCAN relaxation of the perfect supercell, and band edges in the primitive cell, in our DFT code (144 atoms): 10 s on 32 vCPUs (AMD EPYC)."]}